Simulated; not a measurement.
{"title": "On GaF₃(01-12) at its fivefold site, SOCl₂ hands one Cl to one Ga atom, and leaves with one of the surface's halogen atoms", "sort": "barrier of a ligand exchange", "process": "A model of a step in thermal atomic layer etching. Materials and reagents are varied systematically, so this pair needn't be a known or workable etch.", "equation": "F* + SOCl₂ → Cl* + SOFCl", "notation": "A star marks what is bound to the surface. Each gas is the one written molecule, though some would condense or form dimers, as those of Al and Ga do strongly.", "surface": "GaF₃(01-12) at its fivefold site. The reacting atom is one of the top Ga atoms, chosen for its low coordination. It starts with 5 F as neighbours, of which no F is terminal. Only paths that hand the ligand to that atom were searched.", "series": [{"series": "On fluorides and fluorinated surfaces, SOCl₂ hands one Cl to a metal atom, and leaves with one of the surface's halogen atoms", "what_changes": "the surface", "here": "GaF₃(01-12) at its fivefold site"}, {"series": "On surfaces of GaF₃, SOCl₂ hands one Cl to a metal atom, and leaves with one of the surface's halogen atoms", "what_changes": "the face or the site", "here": "GaF₃(01-12) at its fivefold site"}, {"series": "On the fivefold site of the (01-12) face of a trifluoride of corner-sharing octahedra, SOCl₂ hands one Cl to a metal atom, and leaves with one of the surface's halogen atoms", "what_changes": "the compound", "here": "GaF₃"}, {"series": "On GaF₃(01-12) at its fivefold site, a reagent hands one Cl to one Ga atom, and leaves with one of the surface's halogen atoms", "what_changes": "the reagent", "here": "SOCl₂"}], "method": {"slab": "The slab was cut from the crystal, at r²SCAN+rVV10's lattice, as a stoichiometric and nonpolar one whose ending the learned potential PET-MAD chose. Both its sides were relaxed in r²SCAN+rVV10 before its lowest atoms were held. For this record DFT relaxed all but the 56 held atoms of the slab's 192 (Ga₄₈F₁₄₄), in a periodic cell of 14.21 by 14.21 Å at 86° (2.01 nm²) that is 27.5 Å high.", "dft": "Plane-wave PAW DFT in our DFT code, with a cutoff of 570 eV (around which the plane waves fade out), the Γ point alone, Gaussian smearing of 0.02 eV and a dipole correction. Each gas is one molecule in a box, at the same cutoff. Structures were converged on r²SCAN+rVV10's own forces, to 0.03 eV/Å unless a doubt says otherwise, by our optimiser, in which a learned potential only chooses the next point. Each energy is then a single point with a search for lower electronic states, magnetic ones included. The values in HSE06-D3(BJ), rev-vdW-DF2, RPBE and ωB97M-V are such single points on r²SCAN+rVV10's structures, and not those methods' own minima or saddles. RPBE has no dispersion term, so can put a state that dispersion binds, as it does a large adsorbed molecule, far too high. VASP 6.6.1 repeated r²SCAN+rVV10's single points, with its own PAW datasets and a cutoff of 600 eV.", "search": "Paths were searched with the potential PET-MAD (PET-MAD-S 1.6, learned from r²SCAN without spin), with D3(BJ) added. From 32 choices of reacting atoms it relaxed 203 poses with the bonds half made, tried to climb from 36 of them to saddles, and drove the bonds from 20 other starts, and found 25 paths, repeats included. The choices were of these sorts: S goes to a terminal F that isn't bonded to that Ga atom; S goes to a bridging F of the same Ga atom; S goes to a bridging F that isn't bonded to that Ga atom. 4 of the lowest paths were then tried in DFT. The record gives one that runs downhill from the gas if there is one, and otherwise the lowest, preferring those without side reactions. Each saddle has a negative curvature in DFT, and was followed down on both sides. A lower path, or another reaction altogether, may exist. Any barrier between the gas and the path's start wasn't searched for in DFT. Where a path's products lie above its saddle, it was ranked mostly by their energy in the potential. The potential also searched for deeper bound states, from about 30 starts in which the ligand had already passed.", "zero_point_terms": "They are harmonic, from the vibrations of 12 atoms at and around the reacting bonds, with all the others held.", "warnings": "The optimiser's points go through the program's interface for dynamics, which can warn of a trajectory's energy whenever the search jumps to an unrelated structure. A real change of electronic state at a given structure shows against its single point, and is then listed as a doubt."}, "known_errors": ["This sort missed our check against the temperatures at which chlorosilanes begin to exchange Cl for F on fluoride powders, which tests only an order. Over 14 cases, the path's highest point over the free reagent in r²SCAN+rVV10 put 16 of 22 like pairs (73%) in the measured order, where the mark was 75% and chance gives 50%. No other reagent or sort of surface was tested. Si(CH₃)₄, which doesn't react, lay above SiCl₄ on 5 of the 5 fluorides that have both values, where the mark was 5 of 6. No single step's measured barrier was found.", "A search with twice the effort and another seed led DFT to a highest saddle or a product over 0.1 eV lower in 8 of 28 repeated cases (by up to 1.19 eV), and to another sort of outcome in 3. On bare oxides alone, it found a lower one in 4 of 7. A finer k-mesh changed 14 cases' energies by 0.003 eV on average (0.4% of their mean size), and by at most 0.01.", "Molecules and crystals passed our check of the changes between like cases, against measured or tabulated enthalpies, which include the vibrations that these energies lack. r²SCAN+rVV10's mean errors, with their shares of the enthalpies' mean size, were 0.17 eV (5%) for 19 sublimations of halides, 0.10 eV (9%) for 13 gaseous dimers and adducts, 0.31 eV (33%) for 9 gas reactions that each exchange two to four F for Cl (half of it from InF₃ alone) and 0.33 eV (35%) for 4 reactions that form gaseous acetylacetonates. In the first two groups its values mostly lie above the enthalpies. On r²SCAN+rVV10's structures the four shares were 4, 8, 50 and 52% in HSE06-D3(BJ); 11, 10, 39 and 46% in rev-vdW-DF2; 43, 42, 41 and 53% in RPBE; 4, 5, 35 and 24% in ωB97M-V.", "Energies are electronic ones, extrapolated to no smearing, with no zero-point, thermal or entropy terms and no spin–orbit coupling. They hold for this slab and coverage, and the slab's size wasn't varied for this case."], "doubts": ["Some of these results are doubtful; see the notes after them."], "reacting_bonds": {"site_and_mechanism": "S goes to a terminal F that isn't bonded to that Ga atom", "bonds_to_form": ["Cl196–Ga44", "S193–F183"], "bonds_to_break": ["S193–Cl196"]}, "outcome": "One saddle was found on the path. This path's largest rise is from the adsorbed complex to the products apart. Off this path, a larger rise is the leaving molecule's desorption (with any later settling of the surface), after the exchange, from the most strongly bound state that a separate search found.", "values": [{"quantity": "barrier", "definition": "The energy of the saddle less that of the adsorbed complex. The path itself starts 0.34 eV above the latter, and no barrier between those two was calculated.", "eV": {"r²SCAN+rVV10": 0.9, "HSE06-D3(BJ)": 1.08, "rev-vdW-DF2": 0.79, "RPBE": 0.89, "ωB97M-V": 1.0, "r²SCAN+rVV10 in VASP": 0.87}, "agreement": "The slab's 4 methods with dispersion span 0.29 eV, or 32% of r²SCAN+rVV10's value.", "zero_point_term_to_add_eV": {"r²SCAN+rVV10": -0.02}}, {"quantity": "saddle's energy from the gas", "definition": "The energy of the saddle less that of the reactants apart. It's negative where the saddle lies below the gas's level.", "eV": {"r²SCAN+rVV10": -0.52, "HSE06-D3(BJ)": -0.23, "rev-vdW-DF2": -0.31, "RPBE": 0.75, "ωB97M-V": -0.49, "r²SCAN+rVV10 in VASP": -0.55}, "agreement": "The slab's 4 methods with dispersion agree on the sign, and span 0.29 eV, or 56% of r²SCAN+rVV10's value. RPBE, without dispersion, has the opposite sign to r²SCAN+rVV10.", "zero_point_term_to_add_eV": {"r²SCAN+rVV10": 0.02}}, {"quantity": "reverse barrier", "definition": "The energy of the saddle less that of the path's end.", "eV": {"r²SCAN+rVV10": 0.28, "HSE06-D3(BJ)": 0.33, "rev-vdW-DF2": 0.12, "RPBE": 0.01, "ωB97M-V": 0.42, "r²SCAN+rVV10 in VASP": 0.28}, "agreement": "The slab's 4 methods with dispersion span 0.30 eV, or 107% of r²SCAN+rVV10's value.", "zero_point_term_to_add_eV": {"r²SCAN+rVV10": -0.02}}, {"quantity": "largest rise", "definition": "Each method's own largest rise from one state to a later one, between the reactants and the products, among the path's states that it calculated. In r²SCAN+rVV10 it's from the adsorbed complex to the products apart.", "eV": {"r²SCAN+rVV10": 1.16, "HSE06-D3(BJ)": 1.08, "rev-vdW-DF2": 0.88, "RPBE": 0.89, "ωB97M-V": 1.07, "r²SCAN+rVV10 in VASP": 1.14}, "agreement": "The slab's 4 methods with dispersion span 0.28 eV, or 24% of r²SCAN+rVV10's value.", "zero_point_term_to_add_eV": {"r²SCAN+rVV10": -0.04}}, {"quantity": "adsorption energy", "definition": "The energy of the adsorbed complex less that of the reactants apart. It's negative where the gas binds, before it reacts. Only places near the reacting sites were searched.", "eV": {"r²SCAN+rVV10": -1.42, "HSE06-D3(BJ)": -1.31, "rev-vdW-DF2": -1.1, "RPBE": -0.14, "ωB97M-V": -1.49, "r²SCAN+rVV10 in VASP": -1.42}, "agreement": "The slab's 4 methods with dispersion agree on the sign, and span 0.39 eV, or 27% of r²SCAN+rVV10's value. RPBE, without dispersion, has the same sign as r²SCAN+rVV10.", "zero_point_term_to_add_eV": {"r²SCAN+rVV10": 0.04}}, {"quantity": "reaction energy", "definition": "The energy of the products apart less that of the reactants apart. It's negative where the step releases energy. The surface after was relaxed from this path's end, and may not be in its lowest form.", "eV": {"r²SCAN+rVV10": -0.26, "HSE06-D3(BJ)": -0.33, "rev-vdW-DF2": -0.22, "RPBE": -0.11, "ωB97M-V": -0.42, "r²SCAN+rVV10 in VASP": -0.28}, "agreement": "The slab's 4 methods with dispersion agree on the sign, and span 0.20 eV, or 77% of r²SCAN+rVV10's value. RPBE, without dispersion, has the same sign as r²SCAN+rVV10.", "zero_point_term_to_add_eV": {"r²SCAN+rVV10": 0.01}}, {"quantity": "reaction energy before anything leaves", "definition": "The energy of the path's end less that of the reactants apart.", "eV": {"r²SCAN+rVV10": -0.8, "HSE06-D3(BJ)": -0.56, "rev-vdW-DF2": -0.43, "RPBE": 0.73, "ωB97M-V": -0.91, "r²SCAN+rVV10 in VASP": -0.83}, "agreement": "The slab's 4 methods with dispersion agree on the sign, and span 0.48 eV, or 60% of r²SCAN+rVV10's value. RPBE, without dispersion, has the opposite sign to r²SCAN+rVV10.", "zero_point_term_to_add_eV": {"r²SCAN+rVV10": 0.04}}, {"quantity": "desorption energy of what leaves", "definition": "The energy of the products apart less that of the path's end. It includes the surface's relaxation afterwards, and no barrier to it was searched for.", "eV": {"r²SCAN+rVV10": 0.54, "HSE06-D3(BJ)": 0.23, "rev-vdW-DF2": 0.2, "RPBE": -0.85, "ωB97M-V": 0.49, "r²SCAN+rVV10 in VASP": 0.55}, "agreement": "The slab's 4 methods with dispersion agree on the sign, and span 0.34 eV, or 63% of r²SCAN+rVV10's value. RPBE, without dispersion, has the opposite sign to r²SCAN+rVV10.", "zero_point_term_to_add_eV": {"r²SCAN+rVV10": -0.03}}, {"quantity": "energy of the deepest bound state that a separate search found", "definition": "From the reactants apart. The potential proposed it, and DFT relaxed it. The way into it wasn't calculated. In it the exchange is done, and the molecule that is to leave is still adsorbed. It has the bonds Ga29–O194 1.97, Ga45–Cl196 2.14, F183–S193 1.58, S193–O194 1.46 and S193–Cl195 2.02 Å.", "eV": {"r²SCAN+rVV10": -1.6, "HSE06-D3(BJ)": -1.52, "rev-vdW-DF2": -1.23, "RPBE": -0.25, "ωB97M-V": -1.78, "r²SCAN+rVV10 in VASP": -1.62}, "agreement": "The slab's 4 methods with dispersion agree on the sign, and span 0.55 eV, or 34% of r²SCAN+rVV10's value. RPBE, without dispersion, has the same sign as r²SCAN+rVV10."}, {"quantity": "rise from that state", "definition": "The energy of the leaving gas and the surface after the step, less that state's. It is the leaving molecule's desorption (with any later settling of the surface), after the exchange, from the most strongly bound state that a separate search found. It matters only if the molecule reaches that state. The other values count from the path's own states.", "eV": {"r²SCAN+rVV10": 1.34, "HSE06-D3(BJ)": 1.19, "rev-vdW-DF2": 1.01, "RPBE": 0.14, "ωB97M-V": 1.36, "r²SCAN+rVV10 in VASP": 1.34}, "agreement": "The slab's 4 methods with dispersion span 0.35 eV, or 26% of r²SCAN+rVV10's value."}], "rate_constants": {"about": "log₁₀ of rates in s⁻¹ over one saddle at one site, by harmonic transition-state theory. Each takes its method's energies, and r²SCAN+rVV10's quantum vibrations of the atoms that the zero-point terms cover, with those under 50 cm⁻¹ raised to that. The spread is that of the methods with dispersion. It isn't the whole error, since tunnelling, other paths, anharmonic motion and the other atoms' entropy are left out. None is given where a barrier is too low for the theory, or from a molecule that the method binds by under 3kT. They haven't been checked against measurements, and aren't rates of growth or etching.", "tables": [{"of": "From the gas over the saddle. It's for a free site and an ideal gas at 1 Torr, and holds while adsorbed molecules mostly desorb again. None is given where they would mostly fill the site. The products lie above this saddle, so the whole step can be far slower.", "rates": [{"celsius": 150, "log10_per_second": {"r²SCAN+rVV10": null, "HSE06-D3(BJ)": null, "rev-vdW-DF2": 2.6, "RPBE": -9.9, "ωB97M-V": null}}, {"celsius": 250, "log10_per_second": {"r²SCAN+rVV10": null, "HSE06-D3(BJ)": 1.3, "rev-vdW-DF2": 2.1, "RPBE": -8.1, "ωB97M-V": null}}, {"celsius": 350, "log10_per_second": {"r²SCAN+rVV10": 3.5, "HSE06-D3(BJ)": 1.1, "rev-vdW-DF2": 1.8, "RPBE": -6.8, "ωB97M-V": 3.3}, "spread_in_decades": 2.4}]}, {"of": "From the adsorbed complex over the saddle. The molecule can desorb instead, so this doesn't rank gases by how readily they react. The products lie above this saddle, so the whole step can be far slower.", "rates": [{"celsius": 150, "log10_per_second": {"r²SCAN+rVV10": 1.7, "HSE06-D3(BJ)": -0.4, "rev-vdW-DF2": 3.0, "RPBE": null, "ωB97M-V": 0.6}, "spread_in_decades": 3.4}, {"celsius": 250, "log10_per_second": {"r²SCAN+rVV10": 3.8, "HSE06-D3(BJ)": 2.0, "rev-vdW-DF2": 4.8, "RPBE": null, "ωB97M-V": 2.8}, "spread_in_decades": 2.8}, {"celsius": 350, "log10_per_second": {"r²SCAN+rVV10": 5.2, "HSE06-D3(BJ)": 3.7, "rev-vdW-DF2": 6.0, "RPBE": null, "ωB97M-V": 4.4}, "spread_in_decades": 2.3}]}, {"of": "Backwards from the path's end over the saddle. The molecule can desorb instead, so this doesn't rank gases by how readily they react.", "rates": [{"celsius": 150, "log10_per_second": {"r²SCAN+rVV10": 9.5, "HSE06-D3(BJ)": 8.8, "rev-vdW-DF2": 11.4, "RPBE": null, "ωB97M-V": 7.8}, "spread_in_decades": 3.6}, {"celsius": 250, "log10_per_second": {"r²SCAN+rVV10": 10.1, "HSE06-D3(BJ)": 9.6, "rev-vdW-DF2": 11.7, "RPBE": null, "ωB97M-V": 8.8}, "spread_in_decades": 2.9}, {"celsius": 350, "log10_per_second": {"r²SCAN+rVV10": 10.6, "HSE06-D3(BJ)": 10.1, "rev-vdW-DF2": 11.9, "RPBE": null, "ωB97M-V": 9.4}, "spread_in_decades": 2.5}]}]}, "notes": ["Once the gas had left, the ligand moved to another atom, from Ga44 to Ga45."], "states": {"about": "All of these are r²SCAN+rVV10's, unless a key names another method. An atom's number is its place in the cell, and a bonded neighbour is any atom within about 1.3 times the sum of the covalent radii, which at a saddle can be a mere contact. Energies count from the surface before the step, with any arriving gas far away. An imaginary wavenumber is from DFT's curvature along a direction that the optimiser's model gave, so its size is a lower limit. Stiff vibrations are the harmonic ones above 1300 cm⁻¹, of the atoms around the reacting bonds alone. A slab's gap and edges are those of the whole thin slab at its k-points, surface states and underside included, so they aren't the material's own. Where a molecule has no bound empty level, its LUMO is a state of its box. The dipole is the whole cell's, and is positive where its positive end is on top. A bond is called parted once it's over a fifth longer than at first, so its atoms can still be bonded neighbours.", "in_order": [{"state": "the surface before the step", "is": "a minimum", "bonded_neighbours_Å": {"Ga44": "F173 1.83, F96 1.84, F172 1.84, F171 1.85, F175 1.85", "F183": "Ga45 1.74"}, "bader_charges_e": {"Ga44": 2.23, "F183": -0.72}, "gap_eV": {"r²SCAN+rVV10": 4.49, "HSE06-D3(BJ)": 6.03}, "band_edges_from_the_vacuum_eV": {"r²SCAN+rVV10": {"highest_filled": -10.25, "lowest_empty": -5.76}, "HSE06-D3(BJ)": {"highest_filled": -11.43, "lowest_empty": -5.4}}, "dipole_e_Å": 0.0}, {"state": "the arriving gas", "is": "a molecule of SOCl₂", "lengths_Å": {"S193–Cl196": 2.09}, "bonded_neighbours_Å": {"S193": "O194 1.44, Cl195 2.09, Cl196 2.09", "Cl196": "S193 2.09"}, "bader_charges_e": {"S193": 1.76, "Cl196": -0.27}, "homo_lumo_gap_eV": {"r²SCAN+rVV10": 4.44, "HSE06-D3(BJ)": 5.38}}, {"state": "the adsorbed complex", "is": "a minimum off the path, the lowest that was found with the gas whole, which may lie at another site", "energy_eV": -1.42, "lengths_Å": {"S193–Cl196": 2.03, "O194–Ga34": 1.97, "S193–Ga34": 3.3}, "bonded_neighbours_Å": {"Ga34": "F174 1.87, F149 1.88, F148 1.88, F152 1.89, F150 1.89, O194 1.97", "S193": "O194 1.48, Cl195 2.03, Cl196 2.03", "O194": "S193 1.48, Ga34 1.97", "Cl196": "S193 2.03"}, "bader_charges_e": {"Ga34": 2.23, "S193": 1.74, "O194": -1.31, "Cl196": -0.16, "sum over the atoms from the gas": 0.12}, "gap_eV": {"r²SCAN+rVV10": 3.92, "HSE06-D3(BJ)": 4.94}, "dipole_e_Å": 0.85, "other_bonds_since_the_reactants": "Ga34–O194 formed"}, {"state": "the path's start", "is": "a minimum", "energy_eV": -1.08, "lengths_Å": {"Cl196–Ga44": 2.37, "S193–F183": 2.78, "S193–Cl196": 2.33}}, {"state": "the saddle", "is": "a saddle", "energy_eV": -0.52, "lengths_Å": {"Cl196–Ga44": 2.18, "S193–F183": 2.31, "S193–Cl196": 3.09}, "angles_deg": {"S193–Cl196–Ga44": 94, "Cl196–S193–F183": 67}, "imaginary_wavenumber_per_cm": 28, "bonded_neighbours_Å": {"Ga44": "F171 1.90, F172 1.90, F96 1.92, F175 1.95, F173 1.96, Cl196 2.18", "F183": "Ga45 1.81", "S193": "O194 1.43, Cl195 2.00", "Cl196": "Ga44 2.18"}, "bader_charges_e": {"Ga44": 2.12, "F183": -0.7, "S193": 1.99, "Cl196": -0.57}, "gap_eV": {"r²SCAN+rVV10": 1.77, "HSE06-D3(BJ)": 2.72}, "dipole_e_Å": 0.94}, {"state": "the path's end", "is": "a minimum", "energy_eV": -0.8, "lengths_Å": {"Cl196–Ga44": 2.17, "S193–F183": 1.73, "S193–Cl196": 3.52}, "bonded_neighbours_Å": {"Ga44": "F172 1.89, F171 1.91, F96 1.91, F173 1.97, F175 2.00, Cl196 2.17", "F183": "S193 1.73, Ga45 2.10", "S193": "O194 1.46, F183 1.73, Cl195 1.99", "Cl196": "Ga44 2.17"}, "bader_charges_e": {"Ga44": 2.12, "F183": -0.63, "S193": 2.1, "Cl196": -0.59}, "gap_eV": {"r²SCAN+rVV10": 2.74, "HSE06-D3(BJ)": 3.84}, "dipole_e_Å": 1.0, "other_bonds_since_the_reactants": "Ga16–O194 formed, and Ga45–F183 parted"}, {"state": "the surface after the step", "is": "a minimum", "lengths_Å": {"Cl196–Ga44": 3.87}, "bonded_neighbours_Å": {"Ga44": "F173 1.83, F96 1.84, F172 1.84, F171 1.84, F175 1.85", "Cl196": "Ga45 2.13"}, "bader_charges_e": {"Ga44": 2.22, "Cl196": -0.56}, "gap_eV": {"r²SCAN+rVV10": 3.33, "HSE06-D3(BJ)": 4.38}, "band_edges_from_the_vacuum_eV": {"r²SCAN+rVV10": {"highest_filled": -9.02, "lowest_empty": -5.69}, "HSE06-D3(BJ)": {"highest_filled": -9.7, "lowest_empty": -5.32}}, "dipole_e_Å": 0.09, "other_bonds_since_the_reactants": "Ga45–Cl196 formed"}, {"state": "the leaving gas", "is": "a molecule of SOClF", "lengths_Å": {"S193–F183": 1.61}, "stiff_vibrations_per_cm": [1302], "bonded_neighbours_Å": {"F183": "S193 1.61", "S193": "O194 1.43, F183 1.61, Cl195 2.09"}, "bader_charges_e": {"F183": -0.67, "S193": 2.21}, "homo_lumo_gap_eV": {"r²SCAN+rVV10": 5.14, "HSE06-D3(BJ)": 6.18}}]}, "structures": {"about": "Positions in Å of the reacting groups and the atoms that hold them, with the vacuum along +z. The minima and saddles are r²SCAN+rVV10's. The slab is periodic in its plane, so two bonded atoms may be printed a cell apart.", "the path's start": "Ga16 -2.64 4.23 14.66; Ga44 1.27 7.73 14.89; Ga45 0.96 4.21 15.06; F96 -0.51 7.29 15.33; F171 3.03 8.13 14.41; F172 0.93 9.52 15.33; F173 0.70 8.09 13.10; F175 1.55 5.92 14.43; F183 0.47 4.73 16.67; S193 -0.12 6.96 18.22; O194 0.24 6.17 19.35; Cl195 -0.36 8.89 18.82; Cl196 1.91 7.37 17.14", "the saddle": "Ga16 -2.65 4.18 14.65; Ga44 1.31 7.71 14.98; Ga45 1.00 4.18 15.07; F96 -0.53 7.20 15.16; F171 3.06 8.12 14.37; F172 0.87 9.53 15.26; F173 0.76 8.05 13.13; F175 1.55 5.85 14.44; F183 0.58 4.58 16.79; S193 -0.96 6.04 17.68; O194 -1.91 4.98 17.80; Cl195 -0.51 6.65 19.54; Cl196 1.76 7.38 17.09", "the path's end": "Ga16 -2.61 4.19 14.82; Ga44 1.25 7.73 15.06; Ga45 1.04 4.13 14.84; F96 -0.59 7.25 15.28; F171 3.02 8.10 14.43; F172 0.88 9.56 15.33; F173 0.74 8.03 13.18; F175 1.53 5.84 14.45; F183 0.55 4.49 16.84; S193 -0.99 5.03 17.41; O194 -1.88 4.02 16.84; Cl195 -0.67 4.47 19.30; Cl196 1.71 7.26 17.13", "the deeper bound state": "Ga29 -2.07 11.27 14.84; Ga44 1.16 7.78 14.66; Ga45 0.96 4.23 15.14; F96 -0.48 7.34 15.36; F171 2.97 8.11 14.45; F172 1.01 9.46 15.43; F173 0.59 8.20 12.98; F175 1.55 5.98 14.48; F183 -2.41 10.67 18.81; S193 -1.09 11.08 18.04; O194 -1.43 10.80 16.65; Cl195 -1.26 13.07 18.33; Cl196 0.53 4.84 17.15"}, "notes_on_the_results": {"doubts": ["In the adsorbed complex, from which the barrier counts, the gas is bonded to Ga34 and not to the reacting site. It binds there by 1.42 eV in r²SCAN+rVV10, so much of that value may be its release, and not the reaction's own barrier."]}, "run_times": ["search for a molecule's low forms with the learned potential OrbMol-v2, 2 runs (4 atoms): 10 to 12 s each on 8 vCPUs (AMD EPYC).", "search for the step's paths with the learned potential PET-MAD and D3(BJ) (196 atoms): 7,159 s on 16 vCPUs (AMD EPYC).", "r²SCAN+rVV10 relaxation in our DFT code, with the learned potential PET-MAD choosing the steps, 12 runs (192 to 196 atoms): 59 to 289 s each on 16 vCPUs (AMD EPYC, Intel Xeon, Intel Xeon 6975P-C).", "r²SCAN+rVV10 single point in our DFT code, with a search for lower electronic states, 15 runs (192 to 196 atoms): 102 to 298 s each on 16 vCPUs (AMD EPYC, Intel Xeon, Intel Xeon 6975P-C).", "r²SCAN+rVV10 relaxation of a molecule in our DFT code, with the learned potential PET-MAD choosing the steps, 3 runs (4 atoms): 16 to 22 s each on 8 vCPUs (AMD EPYC).", "r²SCAN+rVV10 single point of a molecule in our DFT code, with a search for lower electronic states, 5 runs (4 atoms): 19 to 64 s each on 8 vCPUs (AMD EPYC).", "r²SCAN+rVV10 search for saddles and their ends in our DFT code, with the learned potential PET-MAD choosing the steps (196 atoms): 3,344 s on 16 vCPUs (Intel Xeon).", "rev-vdW-DF2 single point of a molecule in our DFT code, with a search for lower electronic states, 4 runs (4 atoms): 14 to 41 s each on 8 vCPUs (AMD EPYC, Intel Xeon).", "RPBE single point of a molecule in our DFT code, with a search for lower electronic states, 4 runs (4 atoms): 9 to 119 s each on 8 vCPUs (AMD EPYC, Intel Xeon).", "HSE06-D3(BJ) single point of a molecule in our DFT code, with a search for lower electronic states, 4 runs (4 atoms): 22 to 52 s each on 8 vCPUs (AMD EPYC, Intel Xeon).", "ωB97M-V single point of a molecule in our DFT code, with a search for lower electronic states, 4 runs (4 atoms): 43 to 220 s each on 8 vCPUs (AMD EPYC, Intel Xeon).", "rev-vdW-DF2 single point in our DFT code, with a search for lower electronic states, 4 runs (192 to 196 atoms): 66 to 171 s each on 16 vCPUs (AMD EPYC, Intel Xeon 6975P-C).", "RPBE single point in our DFT code, with a search for lower electronic states, 4 runs (192 to 196 atoms): 50 to 120 s each on 16 vCPUs (AMD EPYC, Intel Xeon 6975P-C).", "HSE06-D3(BJ) single point in our DFT code, with a search for lower electronic states, 3 runs (192 atoms): 19 to 21 s each on one H200.", "ωB97M-V single point in our DFT code, with a search for lower electronic states, 3 runs (192 atoms): 53 to 58 s each on one H200.", "rev-vdW-DF2 single points on 4 structures in our DFT code, with a search for lower electronic states (196 atoms): 519 s on 16 vCPUs (AMD EPYC).", "RPBE single points on 4 structures in our DFT code, with a search for lower electronic states (196 atoms): 911 s on 16 vCPUs (Intel Xeon).", "HSE06-D3(BJ) single points on 4 structures in our DFT code, with a search for lower electronic states (196 atoms): 85 s on one H100.", "ωB97M-V single points on 4 structures in our DFT code, with a search for lower electronic states (196 atoms): 244 s on one H100.", "r²SCAN+rVV10 force constants by finite differences in our DFT code, 5 runs (192 to 196 atoms): 720 to 3,925 s each on 16 vCPUs (AMD EPYC, Intel Xeon).", "r²SCAN+rVV10 force constants by finite differences in our DFT code, 2 runs (4 atoms): 74 to 274 s each on 8 vCPUs (AMD EPYC, Intel Xeon).", "search for bound states with the learned potential PET-MAD and D3(BJ) (196 atoms): 475 s on 16 vCPUs (AMD EPYC).", "HSE06-D3(BJ) single point in our DFT code, with a search for lower electronic states (196 atoms): 24 s on one H100.", "ωB97M-V single point in our DFT code, with a search for lower electronic states (196 atoms): 65 s on one H100.", "search for low forms with the learned potential PET-MAD and D3(BJ) (192 atoms): 2,413 s on 16 vCPUs (AMD EPYC).", "r²SCAN+rVV10 relaxation of a molecule in our DFT code, with the learned potential OrbMol-v2 choosing the steps, 2 runs (4 atoms): 31 to 32 s each on 16 vCPUs (AMD EPYC)."]}